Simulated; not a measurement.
{"formula": "AgP3O8", "space_group": "C2/m", "property": "Seebeck coefficient against doping and temperature", "of": {"carriers": "holes"}, "method": {"name": "Boltzmann equation at a constant relaxation time, on r²SCAN's bands with spin–orbit coupling", "program": "The DFT code and BoltzTraP2 26.3.1", "known_error": "In our only tests with gaps over 1 eV in r²SCAN, on three oxides and TiCoSb, whose gaps reach 2.2 eV, it fell short of all 14 measured coefficients, typically by a third."}, "notes": ["BoltzTraP2 interpolated the bands from 181 k-points that symmetry leaves distinct, and misses further points near the edges by about 1 meV.", "Each mass is that of one parabolic band with as many holes and the same conductivity or Seebeck coefficient.", "The values without an axis are for grains of all orientations side by side. In so low a symmetry the axes are the conductivity's principal ones, which are found anew at each doping and temperature.", "While one sign of carrier conducts, the coefficient depends on how the relaxation time changes with energy, and not on its length. The second set of values has scattering in proportion to the density of states, which in doped crystals missed measurements by more, nearly always falling short, and sometimes had the wrong sign.", "Doping only moves the Fermi level in the static crystal's bands, which is crude at 10²¹ per cm³. Phonon drag and polarons are left out, and whether the crystal can be so doped or so heated isn't calculated.", "The remaining notes are on the crystal's structure and ground state.", "r²SCAN puts Cu's and Ag's filled d levels too high, so such a compound's gap is typically 0.8 to 1.5 eV too narrow, and can close."], "caution": "Some of these results are doubtful; see the notes after them.", "values": {"net_doping_per_cm3": [1e+18, 1e+19, 1e+20, 1e+21], "seebeck_coefficient_microvolt_per_K": {"300 K": [819, 621, 422, 223], "600 K": [839, 641, 442, 240], "900 K": [841, 642, 443, 240]}, "seebeck_coefficient_with_scattering_by_density_of_states_microvolt_per_K": {"300 K": [818, 620, 422, 235], "600 K": [866, 668, 470, 270], "900 K": [867, 668, 470, 268]}, "seebeck_coefficient_by_axis_microvolt_per_K": {"best conducting": {"300 K": [822, 624, 426, 228], "600 K": [846, 648, 449, 248], "900 K": [848, 649, 450, 248]}, "second": {"300 K": [824, 626, 427, 226], "600 K": [834, 636, 437, 234], "900 K": [834, 636, 437, 234]}, "third": {"300 K": [809, 611, 412, 212], "600 K": [829, 631, 432, 229], "900 K": [832, 634, 435, 231]}}, "conductivity_over_relaxation_time_1e18_per_ohm_m_s": {"300 K": [0.0021, 0.021, 0.21, 2.0], "600 K": [0.0015, 0.015, 0.15, 1.5], "900 K": [0.0012, 0.012, 0.12, 1.2]}, "conductivity_over_relaxation_time_by_axis_1e18_per_ohm_m_s": {"best conducting": {"300 K": [0.003, 0.03, 0.3, 2.8], "600 K": [0.0023, 0.023, 0.23, 2.2], "900 K": [0.0018, 0.018, 0.18, 1.8]}, "second": {"300 K": [0.0018, 0.018, 0.18, 1.7], "600 K": [0.0013, 0.013, 0.13, 1.2], "900 K": [0.001, 0.01, 0.099, 0.95]}, "third": {"300 K": [0.0016, 0.016, 0.16, 1.5], "600 K": [0.0011, 0.011, 0.11, 1.0], "900 K": [0.00082, 0.0082, 0.081, 0.77]}}, "fermi_level_below_the_valence_band_top_eV": {"300 K": [-0.2, -0.14, -0.08, -0.01], "600 K": [-0.43, -0.31, -0.19, -0.07], "900 K": [-0.67, -0.49, -0.32, -0.13]}, "conductivity_mass_in_electron_masses": {"300 K": [13, 13, 13, 14], "600 K": [18, 18, 18, 19], "900 K": [23, 23, 23, 24]}, "seebeck_mass_in_electron_masses": {"300 K": [12, 12, 12, 12], "600 K": [7.3, 7.3, 7.2, 6.7], "900 K": [4.9, 4.9, 4.9, 4.5]}, "highest_power_factor_over_relaxation_time_1e10_W_per_m_K2_s": {"300 K": 10, "600 K": 8.5, "900 K": 6.7}, "doping_at_that_power_factor_per_cm3": {"300 K": 1e+21, "600 K": 1e+21, "900 K": 1e+21}, "seebeck_coefficient_at_that_power_factor_microvolt_per_K": {"300 K": 223, "600 K": 240, "900 K": 240}, "gap_of_these_bands_eV": 3.47}, "structure": {"cell": {"a": 7.595, "b": 4.857, "c": 7.734, "beta": 86.93}, "sites": [["Ag", "2a", 0, 0, 0], ["P", "2c", 0, 0, 0.5], ["P", "4i", 0.3412, 0, 0.689], ["O", "4i", 0.2129, 0, 0.5398], ["O", "4i", 0.2663, 0, 0.8689], ["O", "8j", 0.0369, 0.2436, 0.3437]], "relaxed_in": "r²SCAN", "starting_structure": "a calculated one from the Open Quantum Materials Database"}, "ground_state": {"method": "r²SCAN", "program": "dft", "energy_above_hull_meV_per_atom": 42, "magnetic_order": "none"}, "notes_on_the_results": {"notes": ["The holes are so heavy that they may hop rather than move in bands, which the calculation assumes.", "The bands have a gap of 3.47 eV, against a gap of 3.53 eV without spin–orbit coupling.", "Within 0.3 eV of their top, the valence bands have maxima at a point near k = (0, 0.33, 0.5) (2 valleys). Here k is in the reciprocal axes of the conventional cell. Valleys with a barrier of under 15 meV between them count as one.", "The highest power factor is sought among the dopings of 10¹⁷ to 10²¹ per cm³ that give the coefficient the carriers' own sign, and leave the Fermi level within 0.5 eV of the gap. At 300, 600 and 900 K it is still rising at one of those limits."]}, "run_times": {"this_property": ["r²SCAN+SOC single point with band energies, 3 runs (12 atoms, 64 k-points): from 12 s (bands at 48 k-points) to 14 s (bands at 95 k-points) on 16 vCPUs (Intel Xeon), summing to 40 s.", "BoltzTraP2, band interpolation and Boltzmann transport (12 atoms, 6 bands, 181 irreducible k-points): 4 s on 4 vCPUs (AMD EPYC).", "BoltzTraP2, band interpolation and search for valleys (12 atoms, 6 bands, 181 irreducible k-points): 3 s on 4 vCPUs (AMD EPYC).", "Together these used 11 vCPU-minutes."]}}